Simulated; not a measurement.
{"material": "A free film of polar orthorhombic (Pca2₁) HfO2 with (100) faces, 8 layers of cations thick, at its crystal's own lattice, with 2 × (O replaced by 2 F) on each face of the cell", "series": ["A free film of polar orthorhombic (Pca2₁) HfO2 with (100) faces, 8 layers of cations thick, at its crystal's own lattice, with both faces ended alike. What changes is the ending.", "A free film of polar orthorhombic (Pca2₁) HfO2 with (100) faces, at its crystal's own lattice, with 2 × (O replaced by 2 F) on each face of the cell. What changes is the thickness.", "A free film of HfO2 with faces that come from the fluorite cube's {100}, 8 layers of cations thick, at its crystal's own lattice, with 2 × (O replaced by 2 F) on each face of the cell. What changes is the phase and its face.", "A free film of a compound in the phase polar orthorhombic (Pca2₁) with (100) faces, 8 layers of cations thick, at its crystal's own lattice, with 2 × (O replaced by 2 F) on each face of the cell. What changes is the compound."], "method": "Plane-wave PAW DFT in VASP 6.6.1, with static nuclei and a 600 eV cutoff, on a neutral periodic film of Hf16O28F8 with 14 Å of vacuum and a dipole correction. It was cut from the crystal's r²SCAN+rVV10 structure (indexed on a cell of 5.225, 5.015 and 5.038 Å at 90.0°, 90.0° and 90.0°), with a face of 5.015 × 5.038 Å at 90.0°. Energies are on a 2×2 k-mesh that is shifted off Γ. Levels are on a 2×2 one with Γ, which can miss a band's edge, and so are HSE06's energies, as differences from r²SCAN+rVV10's. One-shot HSE06 is HSE06's energy and levels on r²SCAN+rVV10's orbitals, without self-consistency. There is no vibrational energy, substrate or electrode. The learned potential PET-MAD, with an electrostatic term of ours, relaxed 519 arrangements of a face on 1 cut of the crystal, with the inside held, and then 16 whole films. With its steps, r²SCAN+rVV10 relaxed 1 structure. No larger cell was searched, and no other phase unless the film fell into it. Every atom was free, with no symmetry. The other functionals' values are single points on that structure and on its crystal's. By our own marks, a film keeps its phase if at most a twentieth of its middle layers' bonds break, as few are new, and as vectors they lie within 0.35 Å of the crystal's on average. A bond that moves by over 1.2 Å counts as broken.", "known_errors": ["We have no measured energy for this sort of ending.", "The crystals' ionisation energies in HSE06, one-shot or self-consistent, against 9 from photoemission on oxides and GaN: 7% off on average (our mark is 10%), and 3 are too large in size; the changes between them are 71% off (mark 50%), and 24 of 27 go the right way. This missed our marks.", "A search with twice the effort, from another seed, found a lower form, by over 0.02 J/m², in 3 of 34 films with an ending or moved ions that keep their phase. The largest gain was 0.09 J/m², or 8% of their mean surface energy.", "The records give the forms so found, but a film with no such start may have missed as much.", "In PBEsol, Quantum ESPRESSO's energies for each area differ from VASP's by 1.1% on average, in 82 of our bare films.", "On average over the 348 of our bare HfO2 films that had both, one-shot HSE06 differs from self-consistent HSE06 by 0.3% in the energy for each area, +0.05 eV (+0.6%) in the ionisation energy and +0.13 eV (+2.5%) in the gap.", "Another code, our DFT code, with its own PAW files, puts the polar, antipolar and tetragonal crystals' r²SCAN+rVV10 energies over the monoclinic's within 2.1 meV per cation of VASP's, and within 3.5%."], "thickness_at_the_crystal's_density_nm": 2.09, "r²SCAN+rVV10_phase": "Of the 70 bonds that its middle has as cut, it has broken 0, and it has made 0 new. As vectors they lie 0.01 Å from the crystal's. The coordination there is 6.8. So it keeps its phase.", "energies": {"about": "The film's energy over that of its crystal and the gases, for the area of its two faces, so it's their mean. The cell takes up 8 HF and gives off 4 H2O, as free molecules at 0 K.", "surface_energy_J_per_m2": {"r²SCAN+rVV10": -1.081, "r²SCAN": -1.236, "PBEsol": -1.017, "LDA": -1.148, "one-shot HSE06": -1.077, "HSE06": -1.081}, "the_compound's_usual_phase": "monoclinic (P2₁/c)", "the_film's_energy_over_that_phase's_crystal_and_the_gases_meV_per_cation": {"r²SCAN+rVV10": -168.2, "r²SCAN": -182.0, "PBEsol": -140.4, "LDA": -177.7, "one-shot HSE06": -140.4, "HSE06": -140.6}, "its_own_crystal's_part_of_that_meV_per_cation": {"r²SCAN+rVV10": 44.8, "r²SCAN": 61.7, "PBEsol": 60.0, "LDA": 48.6, "one-shot HSE06": 71.9, "HSE06": 72.4}, "coverage": "7.92 × (O replaced by 2 F) per nm²", "energy_of_the_change_from_the_bare_film_eV": {"for": "each (O replaced by 2 F)", "r²SCAN+rVV10": -2.424, "r²SCAN": -2.322, "PBEsol": -2.093, "LDA": -2.415, "one-shot HSE06": -2.063, "HSE06": -2.061, "methods_agree_on_the_sign": "yes"}}, "r²SCAN+rVV10_stress": {"about": "The film's stress beyond its crystal's, as the mean of its two faces. It's positive where a face would shrink, and x is along the cell's first axis.", "surface_stress_N_per_m": {"xx": 0.41, "yy": -0.57, "xy": 0.73}}, "r²SCAN+rVV10_polarisation": {"cations'_mean_shift_against_the_anions_along_x_y_and_the_normal_A": {"in_the_crystal": [0.0, -0.287, 0.0], "in_the_film's_middle": [0.0, -0.289, 0.0]}, "about_that_shift": "The film's is the crystal's, plus the mean change in each middle cation's offset from the centre of the 8 anions that are its nearest in the unstrained crystal.", "that_shift_in_the_middle_along_the_crystal's_as_percent_of_it": 101}, "levels_eV": {"the_top's_vacuum_over_the_bottom's": {"r²SCAN+rVV10": 0.0, "r²SCAN": 0.0, "PBEsol": 0.0, "LDA": 0.0, "HSE06": 0.0}, "about_the_edges": "Against the vacuum beside each face. The film's own edges are its last filled and first empty levels, wherever in the film they lie. The crystal's edges are those of the bulk, placed by the mean potential at the middle layers' cations, so they leave out surface states and confinement.", "the_film's_own_edges": {"r²SCAN+rVV10": {"top": {"ionisation_energy": 9.53, "electron_affinity": 4.49}, "bottom": {"ionisation_energy": 9.53, "electron_affinity": 4.49}, "gap": 5.04}, "one-shot HSE06": {"top": {"ionisation_energy": 10.29, "electron_affinity": 3.99}, "bottom": {"ionisation_energy": 10.29, "electron_affinity": 3.99}, "gap": 6.3}, "HSE06": {"top": {"ionisation_energy": 10.41, "electron_affinity": 4.2}, "bottom": {"ionisation_energy": 10.41, "electron_affinity": 4.2}, "gap": 6.21}}, "the_crystal's_edges": {"r²SCAN+rVV10": {"top": {"ionisation_energy": 9.47, "electron_affinity": 4.47}, "bottom": {"ionisation_energy": 9.46, "electron_affinity": 4.47}, "gap": 4.99}, "one-shot HSE06": {"top": {"ionisation_energy": 10.22, "electron_affinity": 3.98}, "bottom": {"ionisation_energy": 10.22, "electron_affinity": 3.97}, "gap": 6.24}, "HSE06": {"top": {"ionisation_energy": 10.34, "electron_affinity": 4.19}, "bottom": {"ionisation_energy": 10.34, "electron_affinity": 4.19}, "gap": 6.15}}, "change_in_the_crystal's_ionisation_energy_from_the_bare_film_as_the_faces'_mean": {"r²SCAN+rVV10": 1.42, "one-shot HSE06": 1.43, "HSE06": 1.55, "methods_agree_on_the_sign": "yes"}}, "r²SCAN+rVV10_structure": {"about": "Coordinations are Hoppe's effective ones, with their weighted bond lengths. An anion's charge is Bader's, with its hydrogens'. A face's anions are those down to 1.2 Å under its outer layer of cations.", "space_group_within_0.05_A": "Pc", "its_cut_leaves_two_like_faces": true, "the_crystal": {"coordination": 6.8, "bond_A": 2.131, "bader_charge_e": 2.66, "anions": ["4 O on 3 cations at 2.10 Å, -1.32 e", "4 O on 4 cations at 2.17 Å, -1.34 e"]}, "layers_of_cations_from_the_top": {"coordination": [6.6, 6.8, 6.8, 6.8, 6.8, 6.8, 6.8, 6.6], "bond_A": [2.08, 2.133, 2.131, 2.131, 2.131, 2.131, 2.133, 2.08], "bader_charge_e": [2.74, 2.66, 2.66, 2.66, 2.66, 2.66, 2.66, 2.74]}, "spacings_between_them_A": [2.637, 2.613, 2.612, 2.612, 2.612, 2.613, 2.637], "their_changes_from_the_crystal's_percent": [0.9, 0.0, 0.0, 0.0, 0.0, 0.0, 0.9], "each_face's_anions_and_any_foreign_ones_inside": {"top": ["1 F on 1 cation at 1.90 Å, -0.66 e", "3 F on 2 cations at 2.09 Å, -0.73 e", "1 O on 3 cations at 2.11 Å, -1.32 e"], "bottom": ["1 F on 1 cation at 1.90 Å, -0.66 e", "3 F on 2 cations at 2.09 Å, -0.73 e", "1 O on 3 cations at 2.11 Å, -1.32 e"]}, "cell_A": [[5.015, 0.0, 0.0], [0.0, 5.038, 0.0], [0.0, 0.0, 36.1]], "fractional_positions": {"F": "0.0842 0.1813 0.8064; 0.5249 0.9740 0.7847; 0.5877 0.4744 0.7840; 0.0860 0.6263 0.7690; 0.0854 0.1256 0.2310; 0.5871 0.9740 0.2160; 0.5244 0.4736 0.2153; 0.0835 0.6801 0.1936", "Hf": "0.2682 0.2453 0.7614; 0.7269 0.7479 0.7465; 0.7324 0.2464 0.6859; 0.2696 0.7454 0.6759; 0.2684 0.2453 0.6133; 0.7327 0.7453 0.6037; 0.7324 0.2454 0.5410; 0.2684 0.7453 0.5314; 0.2683 0.2453 0.4686; 0.7323 0.7453 0.4590; 0.7325 0.2451 0.3963; 0.2682 0.7452 0.3866; 0.2693 0.2451 0.3241; 0.7320 0.7462 0.3141; 0.7265 0.2476 0.2535; 0.2677 0.7449 0.2386", "O": "0.9355 0.1097 0.7348; 0.4495 0.4965 0.7182; 0.4656 0.9950 0.7151; 0.9232 0.6122 0.6996; 0.0733 0.1110 0.6620; 0.5436 0.4949 0.6465; 0.5411 0.9950 0.6427; 0.0745 0.6103 0.6275; 0.9272 0.1101 0.5896; 0.4590 0.4953 0.5743; 0.4594 0.9952 0.5703; 0.9272 0.6099 0.5551; 0.0735 0.1098 0.5172; 0.5415 0.4953 0.5020; 0.5415 0.9953 0.4979; 0.0735 0.6098 0.4828; 0.9271 0.1098 0.4449; 0.4593 0.4951 0.4297; 0.4588 0.9952 0.4256; 0.9270 0.6100 0.4104; 0.0742 0.1101 0.3725; 0.5409 0.4948 0.3572; 0.5433 0.9947 0.3535; 0.0730 0.6107 0.3380; 0.9229 0.1120 0.3003; 0.4652 0.4948 0.2849; 0.4491 0.9962 0.2818; 0.9351 0.6093 0.2652"}}, "run_times": ["a crystal's r²SCAN+rVV10 relaxation in VASP, with steps from PET-MAD (12 atoms): 430 s on 8 vCPUs (AMD EPYC).", "a search of the faces with the learned potential PET-MAD, 5 runs (48 to 52 atoms): 89 to 270 s each on 16 vCPUs (AMD EPYC, Intel Xeon).", "a film's r²SCAN+rVV10 relaxation in VASP, with steps from PET-MAD, 3 runs (48 to 52 atoms): 714 to 2,182 s each on 16 vCPUs (AMD EPYC).", "relaxations with the learned potential PET-MAD, 3 runs (48 to 52 atoms): 36 to 62 s each on 8 vCPUs (AMD EPYC, Intel Xeon).", "a film's single points in VASP, in r²SCAN+rVV10, r²SCAN, PBEsol and the LDA, with Bader's charges by critic2, 2 runs (48 to 52 atoms): 818 to 1,595 s each on 16 vCPUs (AMD EPYC).", "a film's one-shot HSE06 single point in VASP, after one in r²SCAN+rVV10, 2 runs (48 to 52 atoms): 489 to 1,252 s each on 16 vCPUs (AMD EPYC).", "a film's HSE06 single point in VASP, after one in r²SCAN+rVV10, 2 runs (48 to 52 atoms): 3,725 to 4,733 s each on 32 vCPUs (AMD EPYC, Intel Xeon).", "a crystal's single points in VASP, in r²SCAN+rVV10, r²SCAN, PBEsol and the LDA, with Bader's charges by critic2, 2 runs (12 atoms): 174 to 257 s each on 8 vCPUs (AMD EPYC).", "a crystal's one-shot HSE06 single point in VASP, after one in r²SCAN+rVV10, 3 runs (12 atoms): 95 to 135 s each on 8 vCPUs (AMD EPYC).", "a crystal's HSE06 single point in VASP, after one in r²SCAN+rVV10 (12 atoms): 544 s on 16 vCPUs (AMD EPYC).", "a crystal's HSE06 single point in VASP, after one in r²SCAN+rVV10, 2 runs (12 atoms): 583 to 599 s each on 32 vCPUs (AMD EPYC).", "a crystal's r²SCAN+rVV10 relaxation in VASP, with steps from PET-MAD (12 atoms): 473 s on 16 vCPUs (AMD EPYC).", "a crystal's single points in VASP, in r²SCAN+rVV10, r²SCAN, PBEsol and the LDA, with Bader's charges by critic2 (12 atoms): 176 s on 16 vCPUs (AMD EPYC).", "a molecule's r²SCAN+rVV10 relaxation in VASP, and its single points in the other functionals, 2 runs (2 to 3 atoms): 457 to 496 s each on 16 vCPUs (AMD EPYC)."]}